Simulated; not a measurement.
{"formula": "Zr2O(PO4)2", "space_group": "C2/m", "property": "surface energy and band edges", "of": {"face": "(1 0 -1)", "termination": "ZrO3, with O at 0.74 Å beneath it as cut"}, "method": {"name": "r²SCAN on a slab, with HSE06 for the band edges that are marked so", "program": "dft", "known_error": "In our tests on ten faces, ionisation energies were on average 0.4 eV off in HSE06 and 0.8 in r²SCAN, and up to 1.1 and 1.7 too low (MgO), and seven faces' affinities 0.3 and 0.4 eV off on average, and up to 0.9 and 1.2; the surface energy is untested."}, "notes": ["The band edges are the crystal's own, and leave out the face's states in the gap.", "The cut breaks 8.8 Zr–O (2.14 to 2.32 Å) bonds per nm², for the two new faces together.", "The slab is bare and stoichiometric. A learned potential (PET-OMat) chose its cut and starting positions, from which r²SCAN relaxed it, with its middle held. A reconstruction may have been missed.", "The remaining notes are on the crystal's structure and ground state.", "The gap in r²SCAN is typically 20 to 30% too narrow, by our tests."], "structure": {"cell": {"a": 13.786, "b": 6.624, "c": 10.148, "beta": 131.63}, "sites": [["Zr", "4i", 0.0569, 0, 0.4021], ["Zr", "4i", 0.3157, 0, 0.8643], ["P", "4i", 0.1702, 0, 0.0422], ["P", "4i", 0.4072, 0, 0.6648], ["O", "4i", 0.0341, 0, 0.8576], ["O", "4i", 0.1138, 0, 0.656], ["O", "4i", 0.2673, 0, 0.5972], ["O", "4i", 0.2727, 0, 0.0243], ["O", "4i", 0.4842, 0, 0.8661], ["O", "8j", 0.0701, 0.3116, 0.3953], ["O", "8j", 0.1851, 0.1892, 0.1409]], "relaxed_in": "r²SCAN", "starting_structure": "a calculated one from the Materials Project", "slab": {"atoms": 104, "thickness_A": 20.2, "surface_cell": {"a": 6.62, "b": 10.35, "gamma": 90.0}}}, "values": {"surface_energy_J_per_m2": 0.55, "ionisation_energy_eV": 7.38, "electron_affinity_eV": 2.5, "ionisation_energy_hse06_eV": 8.19, "electron_affinity_hse06_eV": 2.14, "gap_at_face_eV": 4.61, "filled_surface_states_above_valence_top_eV": 0.27, "tensile_surface_stress_averaged_over_directions_N_per_m": 1.3, "outer_atoms_move_out_from_slab_middle_A": {"O": {"least": -0.16, "greatest": -0.02}, "Zr": -0.38}}, "ground_state": {"method": "r²SCAN", "program": "dft", "energy_above_hull_meV_per_atom": 0, "magnetic_order": "none"}, "run_times": {"this_property": ["The learned potential PET-OMat, first guess at the structure, which DFT may not use (26 atoms): 15 s on 4 vCPUs (Intel Xeon).", "The learned potential PET-OMat, screening and relaxations of candidate slabs, 4 runs: from 3.6 min (at most 128 atoms, 1 face) to 12 min (at most 128 atoms, 13 faces) on 16 vCPUs, summing to 25 min.", "r²SCAN relaxation in a fixed cell (78 atoms, 6 k-points, cell with vacuum, 5 steps): 2.3 min on 4 vCPUs (Intel Xeon Platinum 8488C).", "r²SCAN single point, 3 runs: from 11 s (26 atoms, 4×4×4 k-mesh) to 78 s (78 atoms, 8 k-points, cell with vacuum) on 4 vCPUs, summing to 1.7 min.", "r²SCAN relaxation in a fixed cell, 5 runs (cell with vacuum): from 28 s (52 atoms, 9 k-points, 6 steps) to 47 s (104 atoms, 6 k-points, 6 steps) on 16 vCPUs (Intel Xeon), summing to 3.1 min.", "r²SCAN single point, 7 runs: from 14 s (26 atoms, 4×4×4 k-mesh) to 58 s (104 atoms, 8 k-points, cell with vacuum) on 16 vCPUs (Intel Xeon), summing to 3.3 min.", "r²SCAN single point, 2 runs (52 atoms, 4 k-points, cell with vacuum): 26 to 30 s each on 4 vCPUs (Intel Xeon).", "r²SCAN single point with band energies, 3 runs (cell with vacuum): from 63 s (78 atoms, 16 k-points, bands at 13 k-points) to 85 s (104 atoms, 8 k-points, bands at 14 k-points) on 16 vCPUs (Intel Xeon), summing to 3.6 min.", "r²SCAN single point with band energies, 2 runs (26 atoms, bands at 1 k-point): 11 s (18 k-points) and 14 s (24 k-points) on 4 vCPUs (Intel Xeon).", "HSE06 single point with band energies (26 atoms, 18 k-points, bands at 3 k-points): 23 s on 16 vCPUs (AMD EPYC).", "HSE06 single point, 3 runs (4 k-points, cell with vacuum): from 41 s (52 atoms) to 1.9 min (78 atoms) on 16 vCPUs (Intel Xeon), summing to 3.5 min.", "Together these used 11 vCPU-hours.", "These runs were for 3 cuts of its faces together."]}}